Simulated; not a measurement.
{"formula": "Cd4CrPaO8", "space_group": "R3m", "property": "Bader charges", "method": {"name": "r²SCAN+U (U = 1 eV on Cr), with Bader's analysis of the density", "program": "our DFT code", "known_error": "In our tests on over 100 crystals, our DFT code's and VASP's mean charges of an element differed by 0.01 e in the median, and by about 0.3 e at most, in perchlorates, where our DFT code's match a calculation with all the electrons."}, "notes": ["Sites are numbered by element in the order of the structure's list, and are given only where an element's atoms differ by 0.05 e or more.", "A Bader charge is not an oxidation state: in a salt it's usually smaller, and in an alloy it also counts how the atoms share the space.", "Our own script averages the atoms' charges, and gives any maximum of the density on a bond between two like atoms of a non-metal or metalloid to those atoms.", "The values leave out spin–orbit coupling.", "The remaining notes are on the crystal's structure and ground state.", "Few compounds of Pa have been made, so a missing competing phase is likelier than usual.", "In our tests on oxides, the gap in r²SCAN with a U missed measured ones by 0.5 eV on average, and was about as often too wide as too narrow.", "r²SCAN+U can choose the wrong magnetic order, or give one to a crystal that really has none."], "caution": "The crystal's structure or ground state is in some doubt; see the notes after the results.", "values": {"mean_charges_e": {"Cd": 1.27, "Cr": 1.87, "Pa": 2.93, "O": -1.23}, "charges_of_unlike_sites_e": {"Cd1": 1.21, "Cd2": 1.29}, "mean_basin_volumes_Å3": {"Cd": 15.0, "Cr": 8.2, "Pa": 19.4, "O": 13.6}}, "structure": {"cell": {"a": 6.411, "c": 16.551}, "sites": [["Cd", "3a", 0, 0, 0], ["Cd", "9b", 0.1611, 0.8389, 0.203], ["Cr", "3a", 0, 0, 0.366], ["Pa", "3a", 0, 0, 0.7313], ["O", "3a", 0, 0, 0.1293], ["O", "3a", 0, 0, 0.6067], ["O", "9b", 0.1574, 0.8426, 0.4428], ["O", "9b", 0.1892, 0.8108, 0.9645]], "relaxed_in": "r²SCAN+U (U = 1 eV on Cr)", "starting_structure": "a calculated one from the Alexandria database"}, "ground_state": {"method": "r²SCAN+U", "program": "our DFT code", "energy_above_hull_meV_per_atom": 225, "magnetic_order": "antiferromagnetic", "kind_of_order_is_decided_in_this_method": false}, "notes_on_the_results": {"notes": ["The remaining notes are on the crystal's structure and ground state.", "The magnetic order is undecided, since the lowest states are too close to rank with confidence.", "The gap depends on the order: in r²SCAN+U and on the same k-points, another state, with a net moment of 3.0 μB per formula unit, has a gap that is 0.15 eV narrower."]}, "run_times": {"this_property": ["Our DFT code, r²SCAN+U single point with Bader charges (28 atoms, 108 k-points, spin-polarised): 24 s on 16 vCPUs (AMD EPYC)."]}}